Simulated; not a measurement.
{"material": "amorphous SiO₂/largely crystalline HfO₂ with an oxide layer of 75% Ti and 25% Nb", "family": "dipole layers between amorphous silica and largely crystalline hafnia", "design": {"dopant": "Ti", "codopant": "Nb", "share": 25}, "added_cations_1e14_per_cm2": {"Nb": 1.81, "Ti": 5.44}, "method": "Learned potentials made this structure. NEP89 quenched the two films, and PET-MAD relaxed them, and then, with every mass set to 25 u, melted the middle of the stack at 5000 K, held it at 3200 K for 4.5 ps, cooled it to 1400 K in 9 ps and then to 100 K, and relaxed it. r²SCAN at 500 eV (PAW, Γ point, dipole correction) then relaxed it for up to 12 steps, towards 0.12 eV/Å. Atoms tagged 0 stayed where the potentials put them, and those tagged 2 moved as one body. The undoped stacks' and crystalline oxides' values were calculated beforehand in the DFT code, with the same PAW files. A threshold shift is the vacuum step of a blank, which is the same stack with a layer of HfO₂, less this stack's.", "check_against_measurements": "This method missed its check: for six elements, differences between mean shifts were 0.32 V off, where 0.25 was allowed and predicting no change gives 0.44. That supports a large change's direction, and not its size. The other quantities are unchecked. No measured shift was compared for Nb. Measured with Ti alone, in other stacks: about +0.25 V for 1 nm of its oxide (Maeng et al., Applied Physics Letters 96, 082905, 2010).", "limits": "There is no silicon channel, gate metal or fixed charge, and the layer was put at the interface by hand. The potentials have no explicit long-range electrostatics. PET-MAD's energies favour large dipoles more than r²SCAN's do, so it probably exaggerates differences between layers. The slab's free faces can set its gap. The melt's height is fixed by an assumed volume for each oxide, which the added thickness mostly repeats.", "note": "This is one small glass. Its step scatters from glass to glass by 0.6 to 1.2 V, depending on the layer, so only the mean of many is a prediction. A state's shares are as the DFT code divides it among the atoms, and another division would give other shares.", "zero_of_the_shifts": "The blank only adds HfO₂ to HfO₂, which should shift nothing, yet its vacuum step lies 0.26 ± 0.05 V from that of the stack with no layer, for an unknown cause. So the zero of these shifts is unsure by about that much, and those from the blank were mostly more negative than the measured ones. This layer's mean shift is negative from the blank and positive from the stack with no layer, so the calculation doesn't show which way it moves a threshold.", "threshold_shift_of_all_cells_V": {"mean": -0.107, "standard_error": 0.066, "cells": 125, "mean_from_the_stack_with_no_layer": 0.155}, "r2SCAN": {"vacuum_step_hafnia_less_silica_eV": -1.403, "slab_gap_eV": 3.217, "highest_filled_state_shares": {"O": 0.95, "Si": 0.0, "Hf": 0.04, "Ti": 0.01, "Nb": 0.0}, "lowest_empty_state_shares": {"O": 0.21, "Si": 0.01, "Hf": 0.01, "Ti": 0.68, "Nb": 0.1}, "threshold_shift_V": -0.492, "largest_force_left_eV_per_angstrom": 0.035, "dopants": {"Nb": {"effective_coordination_number": 4.88, "oxygen_bond_angstrom": 1.942, "share_of_its_oxygens_on_Si": 0.4, "share_of_its_oxygens_on_Hf": 0.2}, "Ti": {"effective_coordination_number": 3.98, "oxygen_bond_angstrom": 1.844, "share_of_its_oxygens_on_Si": 0.41, "share_of_its_oxygens_on_Hf": 0.45}}, "Si_O_Si_bridges": 40, "oxygens_on_one_Si": 16, "O_O_bonds": 0}, "structure_from_the_learned_potentials": {"cell_angstrom": [10.5, 10.5, 29.0], "elements": "O O O O Si Si O Si Si Si Si O O Si O O O O Si O O O Si O O O Si Si O Si Si Si Si O O O O Si O O O Si O Si O O O O Si O O O O O O Si Si O Si O O O O O Si O O O O Si O O Hf O O O O O O O O O O O O O O Hf O Hf O Hf O O Hf O O O O O Hf Hf O Hf O O O O O Hf O Hf Hf Hf O Hf O Hf O Hf O O O O O O Hf Hf Hf O Hf O O O Hf Hf Hf O O O O Hf Hf O Ti O Nb O O O O Ti Ti O O O Nb O Ti O O Ti O O O O O O Ti", "tags": "1110011010111111010010010010010001010111011110111000001101001110101001011121111211222112221122121211212122222221122212121212111222121121211211121111111111111111111111111", "positions_angstrom": [[1.467, 3.32, 10.654], [3.507, 4.805, 12.154], [8.666, 4.583, 17.975], [1.158, 9.436, 7.2], [10.282, 9.322, 8.006], [7.681, 5.011, 11.288], [3.651, 10.186, 13.563], [3.871, 9.848, 6.514], [0.814, 2.422, 11.842], [7.702, 5.45, 6.465], [3.55, 0.346, 9.374], [3.981, 6.878, 10.615], [1.458, 5.908, 10.844], [8.779, 7.383, 12.298], [7.799, 7.329, 15.65], [0.059, 1.13, 11.183], [6.388, 6.367, 6.266], [8.05, 1.028, 12.254], [8.786, 3.986, 8.858], [4.925, 8.612, 6.344], [10.259, 4.567, 9.135], [4.45, 1.598, 8.835], [5.206, 7.167, 7.027], [0.404, 0.295, 17.603], [5.641, 7.363, 8.592], [8.546, 9.056, 5.426], [1.206, 8.28, 12.925], [4.771, 2.083, 7.322], [7.656, 3.997, 5.731], [1.206, 4.674, 9.807], [1.164, 9.407, 5.588], [3.706, 4.853, 7.922], [9.131, 0.048, 5.829], [4.839, 4.898, 9.073], [3.899, 6.18, 6.987], [8.037, 3.78, 10.263], [9.299, 10.493, 7.458], [5.953, 2.612, 17.774], [7.297, 2.508, 16.924], [1.983, 1.94, 12.857], [9.624, 7.906, 7.545], [7.568, 10.024, 12.581], [10.119, 3.188, 12.625], [7.046, 8.747, 15.257], [4.118, 10.495, 10.846], [0.422, 7.996, 5.18], [1.978, 0.57, 9.676], [6.389, 5.872, 10.839], [5.26, 6.3, 9.787], [3.931, 3.467, 7.09], [6.352, 2.299, 7.19], [4.395, 0.877, 6.279], [0.125, 0.099, 5.122], [2.744, 9.601, 5.329], [6.255, 5.415, 16.478], [0.821, 10.368, 10.557], [9.46, 7.758, 5.91], [8.303, 8.84, 11.722], [7.792, 2.586, 6.536], [8.871, 6.288, 5.69], [5.98, 10.0, 12.402], [0.043, 0.596, 14.503], [8.888, 6.122, 11.267], [8.246, 1.367, 5.547], [4.594, 0.335, 12.382], [8.867, 2.793, 7.748], [2.249, 1.499, 15.698], [2.251, 5.004, 8.621], [7.91, 5.144, 8.071], [2.877, 6.187, 11.586], [3.472, 9.816, 8.102], [10.431, 9.43, 9.594], [1.497, 2.134, 17.466], [0.424, 6.183, 16.357], [1.446, 9.471, 23.875], [5.589, 6.004, 20.028], [7.867, 9.638, 14.147], [0.35, 2.431, 19.361], [3.852, 5.339, 17.849], [6.688, 5.972, 23.878], [5.502, 9.53, 19.846], [3.555, 6.638, 15.501], [1.76, 7.72, 22.058], [9.504, 9.476, 23.825], [9.5, 5.98, 23.832], [7.19, 9.784, 16.489], [2.785, 0.783, 18.385], [5.541, 0.723, 23.446], [4.291, 4.23, 21.865], [8.133, 5.976, 22.356], [5.469, 4.7, 14.241], [4.415, 7.705, 19.691], [4.291, 0.723, 21.86], [7.016, 4.225, 22.062], [6.964, 5.927, 18.54], [7.015, 0.724, 22.062], [3.025, 5.971, 20.24], [4.247, 5.983, 23.823], [0.371, 9.533, 19.961], [3.521, 2.578, 20.186], [5.545, 4.224, 23.449], [1.787, 9.453, 18.46], [7.015, 7.724, 22.064], [4.24, 4.443, 19.755], [1.764, 0.723, 22.058], [9.543, 0.724, 21.872], [9.502, 2.474, 23.826], [6.69, 9.474, 23.878], [1.761, 4.227, 22.052], [2.879, 9.472, 22.342], [4.248, 9.475, 23.815], [9.706, 0.765, 19.683], [9.257, 0.428, 16.115], [0.298, 0.722, 23.453], [9.542, 4.227, 21.873], [5.54, 7.724, 23.45], [10.093, 2.442, 16.615], [0.299, 4.223, 23.453], [5.921, 7.699, 18.224], [0.296, 7.721, 23.456], [3.048, 9.466, 20.191], [1.445, 5.969, 23.876], [0.405, 7.912, 18.074], [1.445, 2.476, 23.869], [8.413, 7.587, 18.199], [8.492, 0.424, 18.167], [4.22, 0.682, 19.769], [2.881, 5.974, 22.344], [8.131, 9.474, 22.354], [4.248, 2.475, 23.814], [9.649, 4.086, 19.741], [6.689, 2.474, 23.873], [4.715, 3.045, 16.817], [8.305, 9.347, 20.195], [8.133, 2.474, 22.352], [9.743, 7.695, 19.783], [2.88, 2.476, 22.34], [1.654, 8.955, 14.333], [8.473, 2.466, 20.256], [9.543, 7.721, 21.872], [8.327, 5.938, 20.198], [1.657, 6.047, 17.991], [7.048, 9.469, 18.552], [4.29, 7.723, 21.862], [8.687, 3.516, 16.393], [1.307, 9.41, 11.772], [4.383, 4.869, 16.064], [3.221, 3.894, 14.835], [9.842, 9.009, 15.92], [8.371, 2.087, 14.788], [2.894, 7.714, 18.353], [1.781, 0.64, 14.253], [8.469, 2.585, 13.099], [7.571, 6.858, 13.258], [8.585, 4.8, 15.056], [5.745, 1.177, 18.514], [3.57, 8.469, 14.966], [4.756, 1.944, 12.708], [7.137, 5.684, 14.616], [2.482, 7.244, 12.766], [6.057, 3.856, 18.858], [9.636, 7.431, 16.598], [0.328, 5.839, 19.55], [5.517, 8.435, 14.847], [1.705, 4.062, 17.762], [10.253, 7.583, 12.969], [3.183, 9.328, 16.434], [7.473, 4.188, 12.683], [4.164, 3.613, 13.344]]}, "structure_after_r2SCAN": {"cell_angstrom": [10.5, 10.5, 29.0], "elements": "O O O O Si Si O Si Si Si Si O O Si O O O O Si O O O Si O O O Si Si O Si Si Si Si O O O O Si O O O Si O Si O O O O Si O O O O O O Si Si O Si O O O O O Si O O O O Si O O Hf O O O O O O O O O O O O O O Hf O Hf O Hf O O Hf O O O O O Hf Hf O Hf O O O O O Hf O Hf Hf Hf O Hf O Hf O Hf O O O O O O Hf Hf Hf O Hf O O O Hf Hf Hf O O O O Hf Hf O Ti O Nb O O O O Ti Ti O O O Nb O Ti O O Ti O O O O O O Ti", "tags": "1110011010111111010010010010010001010111011110111000001101001110101001011121111211222112221122121211212122222221122212121212111222121121211211121111111111111111111111111", "positions_angstrom": [[1.497, 3.335, 10.648], [3.542, 4.889, 12.132], [8.694, 4.751, 17.982], [1.158, 9.436, 7.2], [10.282, 9.322, 8.006], [7.707, 5.111, 11.274], [3.701, 10.309, 13.585], [3.871, 9.848, 6.514], [0.826, 2.447, 11.831], [7.702, 5.45, 6.465], [3.545, 0.36, 9.376], [3.962, 6.933, 10.579], [1.453, 5.928, 10.829], [8.804, 7.517, 12.257], [7.852, 7.48, 15.644], [0.056, 1.175, 11.152], [6.388, 6.367, 6.266], [8.1, 1.172, 12.279], [8.786, 3.986, 8.858], [4.925, 8.612, 6.344], [10.262, 4.558, 9.136], [4.45, 1.598, 8.835], [5.206, 7.167, 7.027], [0.432, 0.483, 17.616], [5.641, 7.363, 8.592], [8.546, 9.056, 5.426], [1.238, 8.368, 12.912], [4.771, 2.083, 7.322], [7.656, 3.997, 5.731], [1.21, 4.682, 9.805], [1.164, 9.407, 5.588], [3.706, 4.853, 7.922], [9.131, 0.048, 5.829], [4.833, 4.91, 9.081], [3.899, 6.18, 6.987], [8.042, 3.845, 10.279], [9.299, 10.493, 7.458], [5.968, 2.792, 17.779], [7.307, 2.699, 16.92], [1.985, 1.944, 12.839], [9.624, 7.906, 7.545], [7.608, 10.162, 12.572], [10.171, 3.26, 12.621], [7.096, 8.897, 15.256], [4.091, 10.581, 10.876], [0.422, 7.996, 5.18], [1.97, 0.598, 9.634], [6.376, 5.921, 10.849], [5.246, 6.318, 9.787], [3.931, 3.467, 7.09], [6.352, 2.299, 7.19], [4.395, 0.877, 6.279], [0.125, 0.099, 5.122], [2.744, 9.601, 5.329], [6.288, 5.592, 16.468], [0.821, 10.408, 10.531], [9.46, 7.758, 5.91], [8.342, 8.986, 11.697], [7.792, 2.586, 6.536], [8.871, 6.288, 5.69], [6.022, 10.152, 12.378], [0.09, 0.717, 14.541], [8.882, 6.257, 11.217], [8.246, 1.367, 5.547], [4.618, 0.459, 12.386], [8.867, 2.793, 7.748], [2.278, 1.705, 15.706], [2.251, 5.004, 8.621], [7.91, 5.144, 8.071], [2.866, 6.246, 11.562], [3.472, 9.816, 8.102], [10.434, 9.442, 9.592], [1.542, 2.32, 17.48], [0.472, 6.315, 16.436], [1.424, 9.653, 23.874], [5.572, 6.168, 20.036], [7.913, 9.768, 14.132], [0.354, 2.6, 19.377], [3.912, 5.565, 17.841], [6.666, 6.155, 23.876], [5.498, 9.711, 19.843], [3.59, 6.789, 15.483], [1.738, 7.903, 22.057], [9.482, 9.658, 23.824], [9.478, 6.162, 23.831], [7.232, 9.934, 16.487], [2.807, 0.949, 18.38], [5.519, 0.905, 23.445], [4.269, 4.412, 21.864], [8.111, 6.158, 22.354], [5.539, 4.862, 14.23], [4.438, 7.885, 19.694], [4.268, 0.905, 21.859], [6.994, 4.407, 22.061], [6.966, 6.093, 18.558], [6.993, 0.906, 22.06], [3.003, 6.147, 20.214], [4.224, 6.165, 23.822], [0.363, 9.716, 19.975], [3.516, 2.748, 20.19], [5.523, 4.407, 23.448], [1.789, 9.632, 18.484], [6.993, 7.907, 22.063], [4.219, 4.61, 19.732], [1.742, 0.905, 22.057], [9.521, 0.906, 21.87], [9.48, 2.656, 23.825], [6.667, 9.657, 23.876], [1.739, 4.409, 22.051], [2.856, 9.654, 22.34], [4.226, 9.658, 23.814], [9.707, 0.948, 19.697], [9.314, 0.588, 16.141], [0.276, 0.905, 23.452], [9.52, 4.409, 21.872], [5.518, 7.906, 23.449], [10.148, 2.632, 16.636], [0.277, 4.406, 23.452], [5.956, 7.871, 18.252], [0.274, 7.904, 23.455], [3.044, 9.655, 20.203], [1.423, 6.151, 23.875], [0.441, 8.066, 18.118], [1.423, 2.658, 23.868], [8.441, 7.746, 18.193], [8.506, 0.61, 18.176], [4.227, 0.864, 19.771], [2.859, 6.156, 22.343], [8.109, 9.657, 22.353], [4.226, 2.657, 23.813], [9.664, 4.253, 19.747], [6.667, 2.656, 23.872], [4.725, 3.232, 16.832], [8.287, 9.52, 20.194], [8.111, 2.656, 22.351], [9.738, 7.866, 19.789], [2.858, 2.658, 22.338], [1.688, 9.047, 14.314], [8.469, 2.65, 20.257], [9.521, 7.903, 21.87], [8.309, 6.121, 20.202], [1.708, 6.229, 18.077], [7.05, 9.668, 18.553], [4.268, 7.905, 21.861], [8.724, 3.684, 16.402], [1.346, 9.475, 11.743], [4.424, 5.059, 16.062], [3.29, 4.061, 14.807], [9.882, 9.16, 15.975], [8.436, 2.228, 14.821], [2.937, 7.922, 18.345], [1.831, 0.756, 14.301], [8.513, 2.721, 13.127], [7.608, 7.011, 13.24], [8.645, 4.956, 15.056], [5.756, 1.356, 18.518], [3.62, 8.627, 14.962], [4.791, 2.066, 12.722], [7.196, 5.843, 14.607], [2.478, 7.306, 12.732], [6.06, 4.026, 18.872], [9.676, 7.569, 16.625], [0.32, 6.014, 19.6], [5.567, 8.582, 14.848], [1.808, 4.232, 17.913], [10.274, 7.687, 12.945], [3.203, 9.518, 16.4], [7.547, 4.34, 12.702], [4.262, 3.766, 13.348]]}, "run_times": ["melt and quench of 2 cells with the learned potential PET-MAD, 64 runs (169 atoms): 2,472 to 5,498 s each on 4 vCPUs (AMD EPYC, Intel Xeon).", "r²SCAN relaxation, 127 runs (169 atoms): 113 to 826 s each on 16 vCPUs (AMD EPYC, Intel Xeon).", "HSE06 single point, 4 runs (169 atoms): 507 to 950 s each on 16 vCPUs (AMD EPYC, Intel Xeon)."]}